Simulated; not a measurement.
{"formula": "La8Rh2Ir3", "space_group": "C2/m", "property": "electric field gradients and quadrupole couplings", "method": {"name": "r²SCAN", "program": "dft", "known_error": "These runs use's own PAW data, which differ from the ground state's."}, "notes": ["The gradients are for atoms at rest. Vzz is the tensor's principal value of largest size. A coupling is the size of eQVzz/h, for the isotope's tabulated quadrupole moment Q (Stone, IAEA, INDC(NDS)-0833, 2021). A site's number counts its element's sites in the structure's order.", "Spin–orbit coupling is left out, which can move the gradients at and beside Ir. In our tests it moved some heavy elements' by next to nothing, and Bi's in Bi₂Se₃ by over half.", "At La1, La2, La3 and Rh, a coarser mesh of k-points may change the gradient by up to a quarter, or by 0.04 × 10²¹ V/m² where it is small."], "caution": "Some of these results are doubtful; see the notes after them.", "structure": {"cell": {"a": 13.266, "b": 8.502, "c": 7.135, "beta": 90.18}, "sites": [["La", "4i", 0.1136, 0, 0.6694], ["La", "4i", 0.3839, 0, 0.3323], ["La", "8j", 0.1278, 0.2457, 0.1638], ["Rh", "4i", 0.2522, 0, 0.0091], ["Ir", "2a", 0, 0, 0], ["Ir", "4h", 0, 0.2584, 0.5]], "relaxed_in": "r²SCAN", "starting_structure": "a calculated one from the Alexandria database"}, "values": {"sites": {"La1": {"Vzz_1e21_V_per_m2": 5.51, "asymmetry": 0.33, "isotope": "139La", "quadrupole_coupling_size_MHz": 27.4, "highest_NQR_line_MHz": 5.82}, "La2": {"Vzz_1e21_V_per_m2": 5.68, "asymmetry": 0.63, "isotope": "139La", "quadrupole_coupling_size_MHz": 28.3, "highest_NQR_line_MHz": 5.81}, "La3": {"Vzz_1e21_V_per_m2": 6.99, "asymmetry": 0.69, "isotope": "139La", "quadrupole_coupling_size_MHz": 34.8, "highest_NQR_line_MHz": 7.08}, "Rh": {"Vzz_1e21_V_per_m2": -4.35, "asymmetry": 0.78}, "Ir1": {"Vzz_1e21_V_per_m2": 12.5, "asymmetry": 0.84, "Vzz_axis": "at 24° to its shortest bond (to La)", "isotope": "191Ir", "quadrupole_coupling_size_MHz": 248, "highest_NQR_line_MHz": 138}, "Ir2": {"Vzz_1e21_V_per_m2": 7.72, "asymmetry": 0.25, "Vzz_axis": "along b", "isotope": "191Ir", "quadrupole_coupling_size_MHz": 152, "highest_NQR_line_MHz": 77.0}}}, "ground_state": {"method": "r²SCAN", "program": "dft", "energy_above_hull_meV_per_atom": 31, "magnetic_order": "none"}, "notes_on_the_results": {"notes": ["By Löwdin's projections in the DFT code, Ir1's d orbitals hold 8.11 electrons, and dxy + dx²−y² − (dxz + dyz)/2 − dz² is −0.01, with z along the axis of Vzz; Ir2's d orbitals hold 8.15 electrons, and dxy + dx²−y² − (dxz + dyz)/2 − dz² is 0.00, with z along the axis of Vzz. These counts move charge from anions to cations, so they compare only between sites with like neighbours, and to about 0.03 electron. A positive imbalance makes Vzz more positive, but uneven p orbitals, which aren't counted, often outweigh it.", "The gradient at Ir1 and Ir2 is less sure than the known error says.", "Where the asymmetry is near 1, Vzz's sign and axis say little."]}, "run_times": {"this_property": ["r²SCAN single point with electric field gradients (13 atoms, 480 k-points): 1.7 min on 16 vCPUs (Intel Xeon).", "r²SCAN single point with electric field gradients on a coarser k-mesh as a check (13 atoms, 240 k-points): 2.4 min on 4 vCPUs (Intel Xeon).", "r²SCAN single point (13 atoms, 240 k-points): 30 s on 16 vCPUs (AMD EPYC).", "Together these used 45 vCPU-minutes."]}}